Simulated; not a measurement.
{"formula": "NiGaF6", "space_group": "R-3", "property": "lattice thermal conductivity", "of": {"temperature_K": 300}, "method": {"name": "the phonons' Boltzmann equation with three-phonon, four-phonon and isotope scattering but none by spins, and wave-like tunnelling between branches, on forces from r²SCAN+U", "program": "The DFT code, phono3py 4.13 and FourPhonon 1.3, with our own scripts for the force constants", "known_error": "In our test of r²SCAN near 300 K on 44 crystals that are bonded in three dimensions, it lay typically 13% above single crystals' measured values and 50% above polycrystals', and one in ten was off by a factor of 2. None of those was a metal or a magnet, or held hydrogen."}, "notes": ["The conductivity is a mean over directions, for the perfect lattice as it is at 0 K, whether or not that survives to this temperature.", "The force constants were fitted to the forces in 84 randomly displaced supercells, with Born charges found by perturbation theory with PBEsol+U, on the crystal as relaxed in that, with a U of 6.2 eV on Ni.", "The forces are those of the antiferromagnetic state that was calculated, at 0 K. Heat that the spins carry is left out, and so is their scattering of phonons. That scattering would lower the lattice's part, above all where the spins are disordered. In our test at 300 K, MnF₂, MnO and MnTe, and NiO and Fe₂O₃ with a U, came out at 0.7 to 1.4 times their measured conductivities, but Cr₂O₃ at 3.4 times.", "The strongest bonds set the cubic forces' share, which says little of a loosely held atom.", "The carriers' medians are weighted by the heat that each mode carries, and that of the free path needn't be the product of the other two. These medians follow whichever modes still carry the heat, so more scattering can raise them.", "Branches are counted from the lowest at each wavevector.", "The phonons' mesh has 1,089 wavevectors, and a listed mode's share of the heat is that of all its equivalent wavevectors together. The modes nearest Γ also stand for the longer waves that the mesh misses, so their shares, and those of the lowest frequencies, depend on the mesh.", "Tunnelling between branches is in the conductivity, and is left out of the shares of the heat and of the medians.", "The crystal is taken as perfectly ordered, and any mixing of its elements on one kind of site, as in a solid solution, would usually lower the conductivity, and greatly if their masses differ widely.", "The heat capacity and the diffusivity too are the vibrations' alone.", "Wavevectors q are in the reciprocal axes of the conventional cell.", "The remaining notes are on the crystal's structure and ground state.", "In our tests on five chlorides and bromides, the gap in r²SCAN with a U was up to 1.5 eV too narrow. We have tested no fluoride, whose gap may be several eV too narrow.", "r²SCAN+U can choose the wrong magnetic order, or give one to a crystal that really has none."], "structure": {"cell": {"a": 4.913, "c": 13.057}, "sites": [["Ni", "3a", 0, 0, 0], ["Ga", "3b", 0, 0, 0.5], ["F", "18f", -0.0007, 0.3722, 0.7502]], "relaxed_in": "r²SCAN+U (U = 2.4 eV on Ni)", "starting_structure": "a calculated one, made by putting other elements into a structure from the Materials Project or the Crystallography Open Database and relaxing it with the learned potential PET-OMat"}, "values": {"conductivity_W_per_m_K": 11, "conductivity_by_axis_W_per_m_K": {"a": 9.6, "b": 9.6, "c": 14}, "isotopically_pure_conductivity_W_per_m_K": 11, "conductivity_in_100_nm_grains_W_per_m_K": 8.1, "conductivity_by_axis_within_one_100_nm_grain_W_per_m_K": {"a": 7.2, "b": 7.2, "c": 9.8}, "frequency_below_which_heat_is_carried_in_100_nm_grains_cm-1": {"50%": 97, "90%": 285}, "percent_of_heat_by_the_lowest_three_branches_in_100_nm_grains": 77, "lattice_thermal_diffusivity_mm2_per_s": 3.7, "isochoric_heat_capacity_MJ_per_m3_K": 2.98, "heat_carriers": {"median_free_path_nm": 23, "median_speed_km_per_s": 3.4, "median_lifetime_ps": 6.5, "percent_of_heat_capacity_that_carries_half_the_heat": 2.4}, "frequency_below_which_heat_is_carried_cm-1": {"50%": 82, "90%": 222}, "percent_of_heat_by_frequency_cm-1": {"0 to 50": 28, "50 to 100": 36, "100 to 150": 20, "150 to 200": 5, "200 to 250": 3, "250 to 300": 2, "300 to 350": 1, "350 to 400": 2, "over 400": 4}, "percent_of_heat_by_branch": {"1": 34, "2": 31, "3": 19, "4": 1, "5": 1, "6": 1, "7 to 24": 14}, "modes_that_carry_the_most_heat": [{"branch": 1, "at": "q = (1/11, 0, 0)", "equivalent_wavevectors": 6, "frequency_cm-1": 23, "speed_km_per_s": 4.3, "lifetime_ps": 56, "percent_of_heat": 4.0}, {"branch": 2, "at": "q = (1/11, 0, 0)", "equivalent_wavevectors": 6, "frequency_cm-1": 24, "speed_km_per_s": 3.9, "lifetime_ps": 58, "percent_of_heat": 3.5}, {"branch": 3, "at": "q = (1/11, 0, 0)", "equivalent_wavevectors": 6, "frequency_cm-1": 36, "speed_km_per_s": 5.8, "lifetime_ps": 22, "percent_of_heat": 2.8}, {"branch": 2, "at": "q = (0, 1/11, 1/3)", "equivalent_wavevectors": 6, "frequency_cm-1": 34, "speed_km_per_s": 4.0, "lifetime_ps": 45, "percent_of_heat": 2.8}, {"branch": 3, "at": "q = (0, 0, 1/3)", "equivalent_wavevectors": 2, "frequency_cm-1": 48, "speed_km_per_s": 5.5, "lifetime_ps": 34, "percent_of_heat": 1.8}, {"branch": 1, "at": "q = (1/11, 0, 1/3)", "equivalent_wavevectors": 6, "frequency_cm-1": 28, "speed_km_per_s": 2.6, "lifetime_ps": 61, "percent_of_heat": 1.6}, {"branch": 1, "at": "q = (0, 1/11, 1/3)", "equivalent_wavevectors": 6, "frequency_cm-1": 30, "speed_km_per_s": 3.0, "lifetime_ps": 37, "percent_of_heat": 1.3}, {"branch": 3, "at": "q = (1/11, 0, 1/3)", "equivalent_wavevectors": 6, "frequency_cm-1": 59, "speed_km_per_s": 5.1, "lifetime_ps": 11, "percent_of_heat": 1.1}], "heat_capacity_weighted_anharmonic_linewidth_percent_of_frequency": 2.1, "cubic_forces_at_classical_thermal_displacements_percent_of_harmonic": 18, "four_phonon_percent_of_heat_carrying_phonons_scattering": 7, "tunnelling_percent_of_conductivity": 4}, "ground_state": {"method": "r²SCAN+U", "program": "dft", "energy_above_hull_meV_per_atom": 31, "magnetic_order": "antiferromagnetic"}, "notes_on_the_results": {"notes": ["The conductivity would be 7% higher without four-phonon scattering, and 1% lower in the relaxation-time approximation.", "Our own correction for the longest sound waves, which phono3py's mesh samples poorly, gives 9% of the conductivity.", "The grains' walls are taken to scatter every phonon. The conductivity in grains includes 0.47 W/(m K) of tunnelling, which was calculated again with the walls' scattering added to the modes' widths. The values by axis within one grain include tunnelling.", "Tunnelling isn't calculated again for the mean values without four-phonon scattering and with one isotope of each element, but is held at 0.47 W/(m K).", "By the fitted force constants, the lowest optical mode at Γ is 152 cm⁻¹, with 100% of its kinetic energy on F; and the lowest mode of the waves that double the cell, at q = (0, 1/2, 1), is 79 cm⁻¹, with 36% of its kinetic energy on Ga, 35% on F and 28% on Ni. A mode can be low because its atoms are heavy, so these shares needn't show which atom is held most loosely.", "A separate calculation of its harmonic spectrum, by frozen waves, found no imaginary mode at its own wavevectors."]}, "run_times": {"this_property": ["Drawing of randomly displaced supercells: 2 s on 4 vCPUs (AMD EPYC).", "r²SCAN+U single point, 88 runs (spin-polarised): from 18 s (48 atoms, 2×2×2 k-mesh) to 3.0 min (80 atoms, 18 k-points) on 16 vCPUs (AMD EPYC), summing to 70 min.", "PBEsol+U single point, 4 runs (16 atoms, spin-polarised): from 5 s (32 k-points, light settings) to 8 s (50 k-points) on 4 vCPUs (AMD EPYC), summing to 25 s.", "PBEsol+U single point (16 atoms, 256 k-points, spin-polarised): 9 s on 16 vCPUs (AMD EPYC).", "PBEsol+U search for the lowest filling of the orbitals, 2 runs (16 atoms, 16 k-points, spin-polarised, light settings): 3 s to 2.6 min each on 4 vCPUs (AMD EPYC).", "PBEsol+U relaxation (16 atoms, 50 k-points, spin-polarised, 6 steps): 12 s on 4 vCPUs (AMD EPYC).", "PBEsol+U single point with band energies, 3 runs (16 atoms, 256 k-points, spin-polarised): from 11 s (bands at 38 k-points) to 13 s (bands at 78 k-points) on 16 vCPUs (AMD EPYC), summing to 36 s.", "PBEsol+U DFPT permittivity and Born charges with their ground state (16 atoms, 98 k-points, further k-points of its own for the field's response, spin-polarised): 33 s on 16 vCPUs (AMD EPYC).", "phono3py and FourPhonon, phonon Boltzmann transport with three-phonon scattering and randomly sampled four-phonon processes, after a fit of force constants to given forces (8 atoms, 1,089 three-phonon q-points): 3.0 min on 16 vCPUs (Intel Xeon).", "Together these used 20 vCPU-hours."]}}